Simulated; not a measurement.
{"formula": "Ti2AuC", "space_group": "R-3m", "property": "plasma frequency and Fermi velocity", "method": {"name": "r²SCAN", "program": "The DFT code and BoltzTraP2 26.3.1", "known_error": "In our tests on 28 metals, its plasma frequencies missed the measured ones by 13% in the median and were mostly too high, most of all in the magnets Fe and FeSn, at 1.7 and 2.6 times the measured."}, "notes": ["BoltzTraP2 interpolated the bands from 438 irreducible k-points. The sums over the Fermi surface are at 300 K, without spin–orbit coupling. The plasma frequency is Drude's, unscreened. All electrons are taken to have one mean free path λ, which isn't calculated. Correlations that make electrons heavier are left out."], "caution": "The crystal's structure or ground state is in some doubt; see the notes after the results.", "structure": {"cell": {"a": 3.069, "c": 20.424}, "sites": [["Ti", "6c", 0, 0, 0.2238], ["Au", "3a", 0, 0, 0], ["C", "3b", 0, 0, 0.5]], "relaxed_in": "r²SCAN", "starting_structure": "a calculated one from the Alexandria database"}, "values": {"plasma_frequency_eV": 3.75, "rms_fermi_velocity_1e5_m_per_s": 3.17, "resistivity_times_mean_free_path_1e-16_ohm_m2": 12.3, "lowest_plasma_frequency_eV": 2.72, "highest_plasma_frequency_eV": 4.17, "resistivity_times_mean_free_path_along_best_axis_1e-16_ohm_m2": 9.88, "resistivity_times_mean_free_path_along_worst_axis_1e-16_ohm_m2": 24.0}, "ground_state": {"method": "r²SCAN", "program": "dft", "energy_above_hull_meV_per_atom": 31, "magnetic_order": "none"}, "notes_on_the_results": {"notes": ["The plasma frequency is 4.17 eV in the ab plane and 2.72 along c, with a root mean square of 3.75. On their own k-mesh, these sums have 0.74 states per eV and atom at the Fermi level.", "The resistivity times λ is 9.88 × 10⁻¹⁶ Ω m² in the ab plane and 24.0 along c, with a harmonic mean of 12.3.", "The remaining notes are on the crystal's structure and ground state.", "Another structure of this formula, one from OQMD in space group Cmcm, lies 31 meV per atom below the crystal."]}, "run_times": {"this_property": ["r²SCAN single point with band energies, 3 runs (4 atoms, 1,024 k-points): from 8 s (bands at 144 k-points) to 11 s (bands at 320 k-points) on 4 vCPUs (AMD EPYC), summing to 29 s.", "BoltzTraP2, band interpolation and Boltzmann transport, 2 runs (4 atoms, 4 bands): 4 s (144 irreducible k-points) and 5 s (438 irreducible k-points) on 4 vCPUs (AMD EPYC).", "Together these used 2.5 vCPU-minutes."]}}